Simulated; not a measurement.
{"formula": "Rb2AgCu2Cl6", "space_group": "C2/m", "property": "band gap", "method": {"name": "HSE06, without phonons or spin–orbit coupling", "program": "dft", "known_error": "In our tests HSE06 left no gap in two magnets that are measured to have one of about 1 eV or more."}, "notes": ["The calculation keeps the crystal's symmetry, so it could miss a gap that needs orbitals or charges to order, or atoms to pair.", "The remaining notes are on the crystal's structure and ground state.", "r²SCAN binds monovalent Cu in halides too weakly against divalent Cu and the metal, by 0.3 to 0.5 eV for each Cu atom in our tests against measurement. So it makes the real CuCl, CuBr and CuI unstable, and halides with less Cu too stable.", "Without a U, r²SCAN+rVV10 can turn an insulating oxide or halide with moments into a metal.", "r²SCAN+rVV10 can give a metal moments that are too large, or that the real one lacks, and can choose the wrong order."], "values": {"band_gap_eV": 0.0, "sizes_of_the_largest_moments_within_atomic_spheres_μB": {"Cu": 0.28}}, "structure": {"cell": {"a": 12.854, "b": 7.03, "c": 7.14, "beta": 116.92}, "sites": [["Rb", "4i", 0.2247, 0, 0.7012], ["Ag", "2a", 0, 0, 0], ["Cu", "4i", 0.4392, 0, 0.2891], ["Cl", "4i", 0.2515, 0, 0.1845], ["Cl", "8j", 0.0446, 0.2519, 0.2922]], "relaxed_in": "r²SCAN+rVV10", "starting_structure": "a calculated one from the Alexandria database"}, "ground_state": {"method": "r²SCAN+rVV10", "program": "dft", "energy_above_hull_meV_per_atom": 38, "band_gap_eV": 0.0, "magnetic_order": "antiferromagnetic"}, "notes_on_the_results": {"notes": ["The remaining notes are on the crystal's structure and ground state.", "The ground state's Fermi level lies about 0.3 eV below a gap of about 2.2 eV, with 1 hole between them for every 11 atoms."]}, "run_times": {"this_property": ["HSE06 single point with band energies (11 atoms, 60 k-points, bands at 6 k-points, spin-polarised): 82 s on 16 vCPUs (Intel Xeon).", "PBEsol+U single point (11 atoms, 2×2×2 k-mesh, spin-polarised): 10 s on 4 vCPUs (Intel Xeon).", "HSE06 single point (11 atoms, 60 k-points, spin-polarised): 2.7 min on 16 vCPUs (AMD EPYC).", "Together these used 66 vCPU-minutes."]}}